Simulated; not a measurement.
{"formula": "LiUO2(PO4)·4H2O", "space_group": "P4/n", "property": "electric field gradients and quadrupole couplings", "method": {"name": "r²SCAN+rVV10", "program": "dft", "known_error": "In our tests on 74 crystals, 83 quadrupole couplings of various elements lay typically 10% from the measured ones, and within 25% four times in five, though small ones can be far off."}, "notes": ["The gradients are for atoms at rest. Vzz is the tensor's principal value of largest size. A coupling is the size of eQVzz/h, for the isotope's tabulated quadrupole moment Q (Stone, IAEA, INDC(NDS)-0833, 2021). A site's number counts its element's sites in the structure's order. The gradients are calculated with harder PAW data than usual, which can change the gradients at elements other than U by about a tenth.", "Spin–orbit coupling is left out, which can move the gradients at and beside U. In our tests it moved some heavy elements' by next to nothing, and Bi's in Bi₂Se₃ by over half.", "Our tests had no ²H. Where water or a CH₃, NH₃ or NH₄ group turns, a measured coupling is an average, and can be far smaller.", "The remaining notes are on the crystal's structure and ground state.", "Where empty 5f levels set the gap, that in r²SCAN+rVV10 can be far narrower than a hybrid functional's, and we haven't tested it against measurement.", "With spin–orbit coupling a gap in r²SCAN+rVV10 is usually too narrow, so it needn't be nearer the real one than the gap without."], "values": {"sites": {"Li": {"Vzz_1e21_V_per_m2": 0.066, "asymmetry": 0.0, "isotope": "7Li", "quadrupole_coupling_size_MHz": 0.064, "highest_NQR_line_MHz": 0.032}, "U": {"Vzz_1e21_V_per_m2": 96.5, "asymmetry": 0.0, "Vzz_axis": "along c (towards a neighbouring O)"}, "H1": {"Vzz_1e21_V_per_m2": 3.27, "asymmetry": 0.12, "isotope": "2H", "quadrupole_coupling_size_MHz": 0.226, "highest_NQR_line_MHz": 0.176}, "H2": {"Vzz_1e21_V_per_m2": 3.42, "asymmetry": 0.13, "isotope": "2H", "quadrupole_coupling_size_MHz": 0.236, "highest_NQR_line_MHz": 0.185}, "P": {"Vzz_1e21_V_per_m2": -0.092, "asymmetry": 0.0}, "O1": {"Vzz_1e21_V_per_m2": 0.5, "asymmetry": 0.0, "isotope": "17O", "quadrupole_coupling_size_MHz": 0.307, "highest_NQR_line_MHz": 0.092}, "O2": {"Vzz_1e21_V_per_m2": 0.151, "asymmetry": 0.0, "isotope": "17O", "quadrupole_coupling_size_MHz": 0.093, "highest_NQR_line_MHz": 0.028}, "O3": {"Vzz_1e21_V_per_m2": -13.0, "asymmetry": 0.79, "isotope": "17O", "quadrupole_coupling_size_MHz": 8.03, "highest_NQR_line_MHz": 2.2}, "O4": {"Vzz_1e21_V_per_m2": 8.15, "asymmetry": 0.26, "isotope": "17O", "quadrupole_coupling_size_MHz": 5.05, "highest_NQR_line_MHz": 1.49}}}, "structure": {"origin_choice": 2, "cell": {"a": 6.874, "c": 8.987}, "sites": [["Li", "2a", 0.25, 0.75, 0], ["U", "2c", 0.25, 0.25, 0.3989], ["H", "8g", 0.0807, 0.1058, 0.8838], ["H", "8g", 0.0761, 0.8348, 0.2293], ["P", "2b", 0.25, 0.75, 0.5], ["O", "2c", 0.25, 0.25, 0.2003], ["O", "2c", 0.25, 0.25, 0.5973], ["O", "8g", 0.0308, 0.8063, 0.1284], ["O", "8g", 0.0798, 0.6924, 0.6021]], "relaxed_in": "r²SCAN+rVV10", "starting_structure": "a measured one from the Crystallography Open Database"}, "ground_state": {"method": "r²SCAN+rVV10", "program": "dft", "energy_above_hull_meV_per_atom": 0, "magnetic_order": "none"}, "run_times": {"this_property": ["r²SCAN+rVV10 single point with electric field gradients (42 atoms, 96 k-points, 800 eV cutoff): 35 s on 16 vCPUs (AMD EPYC)."]}}